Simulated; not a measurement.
{"formula": "Zr2SnSiTe2", "space_group": "P-4m2", "property": "electric field gradients and quadrupole couplings", "method": {"name": "r²SCAN", "program": "dft", "known_error": "In our tests on 74 crystals, 83 quadrupole couplings of various elements lay typically 10% from the measured ones, and within 25% four times in five, though small ones can be far off."}, "notes": ["The gradients are for atoms at rest. Vzz is the tensor's principal value of largest size. A coupling is the size of eQVzz/h, for the isotope's tabulated quadrupole moment Q (Stone, IAEA, INDC(NDS)-0833, 2021).", "Spin–orbit coupling is left out, which can move the gradients at and beside Sn and Te. In our tests it moved some heavy elements' by next to nothing, and Bi's in Bi₂Se₃ by over half."], "caution": "Some of these results are doubtful; see the notes after them.", "values": {"sites": {"Zr": {"Vzz_1e21_V_per_m2": -3.25, "asymmetry": 0.25, "Vzz_axis": "along c (towards a neighbouring Te)", "isotope": "91Zr", "quadrupole_coupling_size_MHz": 13.8, "highest_NQR_line_MHz": 4.1}, "Sn": {"Vzz_1e21_V_per_m2": -22.6, "asymmetry": 0.0}, "Si": {"Vzz_1e21_V_per_m2": -4.53, "asymmetry": 0.0}, "Te": {"Vzz_1e21_V_per_m2": -2.27, "asymmetry": 0.07}}}, "structure": {"cell": {"a": 3.946, "c": 8.782}, "sites": [["Zr", "2g", 0, 0.5, 0.2531], ["Sn", "1a", 0, 0, 0], ["Si", "1b", 0.5, 0.5, 0], ["Te", "2g", 0, 0.5, 0.6224]], "relaxed_in": "r²SCAN", "starting_structure": "a calculated one from the Open Quantum Materials Database"}, "ground_state": {"method": "r²SCAN", "program": "dft", "energy_above_hull_meV_per_atom": 55, "magnetic_order": "none"}, "notes_on_the_results": {"notes": ["At Sn, Si and Te, a coarser mesh of k-points may change the gradient by up to a quarter, or by 0.04 × 10²¹ V/m² where it is small."]}, "run_times": {"this_property": ["r²SCAN single point with electric field gradients (6 atoms, 2,890 k-points): 14 s on 16 vCPUs (AMD EPYC).", "r²SCAN single point with electric field gradients (6 atoms, 1,280 k-points): 27 s on 4 vCPUs (AMD EPYC).", "Together these used 5.5 vCPU-minutes."]}}